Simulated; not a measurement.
{"formula": "IrPSe", "space_group": "Pbca", "property": "band gap under pressure", "method": {"name": "r²SCAN, from cells of slightly less and more volume with the shape and atoms relaxed, at 0 K", "program": "dft", "known_error": "In our tests of r²SCAN on nine mostly stiff crystals without moments, the gap's dE/d ln V was on average 1.0 eV from the measured one and its dE/dP 7 meV per GPa, though a soft crystal's error per GPa can be many times that."}, "notes": ["The slopes leave out spin–orbit coupling, which can change them.", "The remaining notes are on the crystal's structure and ground state.", "The gap in r²SCAN is typically 20 to 30% too narrow, by our tests."], "caution": "Some of these results are doubtful; see the notes after them.", "values": {"gap_slope_with_pressure_meV_per_GPa": null, "gap_slope_with_log_volume_eV": null, "least_direct_gap_slope_with_log_volume_eV": -2.23, "hydrostatic_bulk_modulus_GPa": 171}, "structure": {"cell": {"a": 5.83, "b": 5.908, "c": 11.771}, "sites": [["Ir", "8c", 0.0167, 0.1843, 0.1187], ["P", "8c", 0.1208, 0.6808, 0.5666], ["Se", "8c", 0.115, 0.0829, 0.3244]], "relaxed_in": "r²SCAN", "starting_structure": "a guess, made by putting other elements into another crystal's structure, and relaxing or resizing it with learned potentials"}, "ground_state": {"method": "r²SCAN", "program": "dft", "energy_above_hull_meV_per_atom": 14, "band_gap_eV": 1.74, "band_gap_with_spin_orbit_eV": 1.7, "magnetic_order": "none"}, "notes_on_the_results": {"notes": ["With 2% less and more volume (steps of 0.02 in ln V), and the shape and atoms relaxed, the pressure changes by +3.61 and −3.24 GPa, which is a bulk modulus of 171 GPa. Each 1% of volume changes a by 0.28%, b by 0.36% and c by 0.35%.", "The r²SCAN gap changes by +23 meV when squeezed and by −58 meV when stretched. Those make no single slope, as the bottom of the conduction bands moves to another k-point when stretched. The squeezed side alone gives a dE/d ln V of −1.13 eV and the stretched side −2.92, and neither counts as a result.", "The least direct gap changes by +44 meV when squeezed and by −45 meV when stretched, so its dE/d ln V is −2.23 eV and its dE/dP is 13.0 meV per GPa.", "The remaining notes are on the crystal's structure and ground state.", "The crystal lies 14 meV per atom above another structure of this formula, one from our own calculations in space group Pca2_1."]}, "run_times": {"this_property": ["r²SCAN relaxation in a fixed cell, 6 runs (24 atoms, 100 k-points): from 16 s (1 step) to 72 s (5 steps) on 16 vCPUs, summing to 3.5 min.", "r²SCAN single point with band energies, 3 runs (24 atoms, 24 k-points, bands at 30 k-points): 7 to 20 s each on 16 vCPUs, summing to 43 s.", "Together these used 67 vCPU-minutes."]}}